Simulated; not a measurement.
{"material": "amorphous Ta₅₀Ti₃₅Pb₁₅ oxide", "nominal_atomic_percent": {"O": 67.74, "Pb": 4.84, "Ta": 16.13, "Ti": 11.29}, "how_its_cells_were_made": "The learned potential PET-MAD-S 1.6 cooled 6 melts of about 99 atoms (starting temperature 3800 to 4400 K) at 85 to 98 K/ps, with its pressure corrected to DFT's, to 45% of their starting temperature, and then to 300 K in a few ps. VASP, in r²SCAN+rVV10 without spin, then relaxed each glass's atoms and volume at 0 K. Springs kept the hot anions from pairing. So fast a quench leaves more disorder than a real glass has, and the composition may really crystallise or unmix.", "cell": "Number 1 of 6. One cell's values scatter about the glass's.", "atoms_in_the_cell": {"O": 67, "Pb": 5, "Ta": 16, "Ti": 11}, "structure": {"method": "A learned potential's quench, last relaxed in r²SCAN+rVV10 by our DFT code.", "cubic_cell_side_angstrom": 11.165, "positions_angstrom": {"O": [[5.42, 7.18, 6.04], [7.2, 2.47, 0.5], [4.09, 0.44, 7.75], [10.27, 1.92, 8.18], [8.59, 4.8, 10.95], [10.45, 10.48, 6.86], [3.13, 5.83, 8.76], [7.89, 3.59, 2.97], [7.46, 9.93, 10.5], [0.19, 10.47, 2.44], [6.06, 5.64, 8.28], [3.34, 6.8, 1.32], [1.46, 1.17, 7.71], [0.54, 1.8, 1.99], [7.85, 3.6, 8.59], [0.99, 3.46, 10.94], [6.23, 4.41, 10.48], [3.5, 1.41, 1.13], [1.06, 6.76, 6.28], [5.94, 9.01, 8.25], [11.07, 4.48, 6.89], [10.44, 3.88, 9.36], [3.33, 8.72, 7.33], [0.83, 5.98, 9.32], [2.06, 8.31, 10.42], [2.9, 5.13, 6.2], [7.36, 7.31, 10.09], [0.73, 0.86, 4.96], [8.06, 9.02, 6.21], [2.08, 7.61, 3.66], [9.12, 0.23, 4.11], [8.61, 8.45, 1.42], [0.74, 5.0, 3.87], [9.02, 5.73, 8.07], [8.4, 4.29, 5.81], [4.12, 9.12, 4.65], [0.32, 0.85, 10.39], [2.34, 3.81, 2.03], [4.63, 6.99, 10.2], [7.04, 9.07, 3.52], [5.86, 8.62, 0.88], [6.82, 2.04, 5.04], [3.67, 9.85, 1.93], [1.06, 5.99, 0.61], [4.71, 3.25, 8.78], [9.5, 2.12, 6.06], [10.55, 9.56, 0.02], [5.39, 4.31, 1.93], [6.22, 0.14, 1.56], [8.07, 1.22, 9.84], [10.24, 2.77, 3.69], [4.34, 9.92, 10.36], [2.66, 1.91, 9.85], [10.39, 4.47, 1.49], [6.52, 1.59, 7.81], [5.46, 1.1, 10.42], [3.53, 5.41, 3.81], [3.57, 4.53, 11.06], [4.13, 2.47, 6.22], [5.28, 7.21, 3.03], [9.21, 0.55, 1.22], [9.35, 8.79, 8.88], [9.84, 8.47, 4.18], [1.85, 3.54, 8.15], [7.43, 6.09, 1.83], [9.95, 6.9, 10.76], [5.86, 10.6, 5.92]], "Pb": [[5.19, 5.07, 5.45], [2.33, 10.0, 8.85], [9.94, 7.77, 6.93], [10.91, 8.05, 2.16], [8.07, 10.54, 8.12]], "Ta": [[4.57, 11.1, 0.75], [8.47, 9.6, 4.52], [7.7, 5.54, 9.36], [1.54, 5.41, 7.55], [4.93, 8.86, 6.47], [3.78, 8.29, 3.03], [10.7, 5.19, 10.84], [9.47, 3.67, 7.41], [10.83, 0.88, 3.48], [5.73, 8.53, 10.11], [6.57, 2.44, 9.71], [2.47, 6.6, 10.61], [7.22, 4.27, 1.39], [0.62, 2.37, 9.34], [5.64, 1.25, 6.26], [3.29, 2.07, 7.95]], "Ti": [[1.93, 6.06, 4.7], [2.7, 2.95, 0.36], [4.74, 5.07, 9.36], [7.62, 0.47, 0.32], [9.03, 8.53, 10.63], [11.01, 0.9, 6.66], [3.76, 5.13, 2.03], [0.36, 3.69, 2.58], [8.44, 2.94, 4.65], [6.96, 7.86, 2.08], [10.86, 11.15, 0.71]]}}, "density": {"method": "The volume that VASP's r²SCAN+rVV10 gave after the learned potential's quench.", "known_error": "It was 4% from the measured density (root mean square) in 45 oxide glasses and dense films.", "g_per_cm3": 6.6}, "thermal_conductivity": {"method": "Calculated by the harmonic theory of Allen and Feldman, in r²SCAN+rVV10 without spin, by our plane-wave PAW DFT code. That relaxed the cell's atoms again at its volume, to 0.003 eV/Å, and found its force constants by perturbation theory, at 500 eV and Γ. They were interpolated to 4×4×4 wavevectors, with the long-ranged forces of the Born charges. A mode's diffusivity sums its couplings to the others by the heat flux, and we gave that sum's delta function a Gaussian's standard deviation of 1.1 meV, which is four spacings of the lower half of the modes. The modes have Bose–Einstein statistics, and the structure is frozen at every temperature. Anharmonicity, the long free paths of sound waves, any electrons' heat and a film's interfaces are left out.", "known_error": "It usually reads low, and it failed its check on films. For about 55 bulk oxide glasses at room temperature, it gave a median 0.8 of the measured value, and 0.65 to 1.1 for eight in ten. About a quarter of those were measured as diffusivities, which we multiplied by our own heat capacities. For 19 oxide and nitride films the median was 0.8 too, but that range was 0.5 to 1.6, and it predicted the changes between one laboratory's films no better than assuming none. In–Zn and In–Ga–Zn oxides read 0.45 to 0.75, and no oxide of Hf or Zr could be checked. Other temperatures are nearly unchecked, and the cold values can be much lower still, as Si₃N₄'s was at 100 K.", "at_300_k_w_per_m_k": 0.656, "along_x_y_and_z_at_300_k_w_per_m_k": [0.638, 0.657, 0.674], "by_temperature_w_per_m_k": {"100 K": 0.324, "150 K": 0.448, "200 K": 0.539, "250 K": 0.606, "300 K": 0.656, "400 K": 0.721, "500 K": 0.759, "600 K": 0.783}}, "dielectric_response": {"method": "Perturbation theory in r²SCAN+rVV10 by our DFT code, on a shifted 2×2×2 mesh, with the ions' part from the harmonic modes at Γ. One soft mode can dominate that part in a cell.", "known_error": "These weren't themselves checked against measurements. In 356 oxide cells both constants were a median 2% above those of a method in VASP, whose static constant erred by about 25% against measured oxides. That one was 1.6 to 1.8 times too high for five of nine films with much La or Zr, and only 0.4 to 0.6 of the four highest measured constants, those of Nb₂O₅, SrTa₂O₆, LaLuO₃ and a bismuth borate.", "electronic_dielectric_constant": 4.54, "static_dielectric_constant": 22.8, "mean_born_charges_e": {"O": -2.5, "Pb": 3.34, "Ta": 5.96, "Ti": 5.06}}, "run_times": ["r²SCAN+rVV10 relaxation, perturbation theory with a field and Allen–Feldman sums in our DFT code (99 atoms): 657 s on 16 vCPUs (AMD EPYC)."]}